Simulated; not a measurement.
{"formula": "LaY3Cr4O12", "space_group": "Pm", "property": "refractive index and optical absorption", "method": {"name": "r²SCAN+U by independent particles, moved to HSE06's gap, without excitons, local fields, phonons or spin–orbit coupling", "program": "dft", "known_error": "We have no test on magnets, and in our tests on 54 other crystals with direct gaps over 1.2 eV, it missed the refractive index measured below the gap by 3% on average."}, "notes": ["In a magnet one shift for all transitions is crude, and those within an ion's own shell, which colour many such crystals, are missing. r²SCAN+U misplaces the f levels of La, so the transitions from or to them are unreliable.", "The onsets share the error of HSE06's gap. In our tests on 44 magnetic insulators of 3d metals, HSE06 missed the measured gap, mostly an edge of absorption, by 0.7 eV on average, and was usually too wide.", "Coordinates of k are in the reciprocal axes of the conventional cell.", "The remaining notes are on the crystal's structure and ground state.", "In our tests on oxides, the gap in r²SCAN with a U missed measured ones by 0.5 eV on average, and was about as often too wide as too narrow.", "r²SCAN+U can choose the wrong magnetic order, or give one to a crystal that really has none."], "values": {"refractive_index_at_long_wavelengths": 2.11, "electronic_permittivity": 4.47, "refractive_index_at_589_nm": 2.16, "refractive_index_at_589_nm_by_polarisation": {"along b": 2.14, "at 8° from a": 2.16, "nearly perpendicular to the ab plane": 2.17}, "birefringence_at_long_wavelengths": 0.026, "birefringence_at_589_nm": 0.028, "abbe_number": 36, "onset_of_direct_absorption_at_1_per_μm_eV": 4.64, "onset_above_band_gap_eV": 0.25, "onset_of_direct_absorption_at_10_per_μm_eV": 5.2, "direct_absorption_at_589_nm_per_μm": 0, "efficiency_of_an_ideal_solar_cell_0.5_μm_thick_by_direct_absorption_percent": 0.0}, "structure": {"cell": {"a": 5.317, "b": 7.621, "c": 5.53, "beta": 90.06}, "sites": [["La", "1a", 0.0008, 0, -0.0003], ["Y", "1a", 0.4741, 0, 0.5125], ["Y", "1b", 0.5067, 0.5, 0.3907], ["Y", "1b", 0.9749, 0.5, 0.8854], ["Cr", "2c", 0.4898, 0.2542, 0.9523], ["Cr", "2c", 0.9928, 0.2534, 0.4504], ["O", "1a", 0.5647, 0, 0.9167], ["O", "1a", 0.8883, 0, 0.4368], ["O", "1b", 0.0952, 0.5, 0.4832], ["O", "1b", 0.3853, 0.5, 0.9903], ["O", "2c", 0.1961, 0.209, 0.7428], ["O", "2c", 0.3006, 0.2021, 0.2573], ["O", "2c", 0.6933, 0.3063, 0.6559], ["O", "2c", 0.7929, 0.3066, 0.1527]], "relaxed_in": "r²SCAN+U (U = 1 eV on Cr)", "starting_structure": "a guess, made by putting other elements into another crystal's structure, and relaxing or resizing it with learned potentials"}, "ground_state": {"method": "r²SCAN+U", "program": "dft", "energy_above_hull_meV_per_atom": 13, "magnetic_order": "antiferromagnetic"}, "notes_on_the_results": {"notes": ["Every transition is moved up by 1.46 eV, which makes the least direct gap 4.44 eV, as in HSE06. The band gap in HSE06 is 4.39 eV, and without phonons nothing is absorbed between the two.", "The transition across r²SCAN+U's least direct gap, at the zone-boundary point k = (0.5, 0, −0.5), is forbidden or nearly so: its Kane energy 2|p|²/m is under 0.01 eV. The first transition at that point whose mean Kane energy is 1 eV or more lies 1.71 eV higher.", "Some polarisation reaches 1 per μm at 4.59 eV, and at 4.72 eV all of them do, a spread of 0.12 eV. The first polarisation lies along b and the last nearly perpendicular to the bc plane, 90° apart.", "Up to 11 eV, the mean ε₂, smoothed, has peaks of 1.0 at 5.3 eV, 5.6 at 7.6 eV and 6.2 at 9.7 eV."]}, "run_times": {"this_property": ["HSE06 single point with band energies (20 atoms, 32 k-points, bands at 2 k-points, spin-polarised): 77 s on 16 vCPUs (AMD EPYC).", "r²SCAN+U single point with independent-particle optics, 2 runs (20 atoms, 180 k-points, spin-polarised): 70 s (1 k-point for the optics, 77 empty bands) and 21 min (100 empty bands) on 16 vCPUs (AMD EPYC).", "Together these used 6.2 vCPU-hours."]}}